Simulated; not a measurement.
{"formula": "Hf2ZrTiN", "space_group": "P4/mmm", "property": "electric field gradients and quadrupole couplings", "method": {"name": "r²SCAN", "program": "dft", "known_error": "In our tests on 74 crystals, 83 quadrupole couplings of various elements lay typically 10% from the measured ones, and within 25% four times in five, though small ones can be far off."}, "notes": ["The gradients are for atoms at rest. Vzz is the tensor's principal value of largest size. A coupling is the size of eQVzz/h, for the isotope's tabulated quadrupole moment Q (Stone, IAEA, INDC(NDS)-0833, 2021).", "Spin–orbit coupling is left out, which can move the gradients at and beside Hf. In our tests it moved some heavy elements' by next to nothing, and Bi's in Bi₂Se₃ by over half."], "caution": "Some of these results are doubtful; see the notes after them.", "structure": {"cell": {"a": 4.547, "c": 4.175}, "sites": [["Hf", "2e", 0, 0.5, 0.5], ["Zr", "1a", 0, 0, 0], ["Ti", "1c", 0.5, 0.5, 0], ["N", "1d", 0.5, 0.5, 0.5]], "relaxed_in": "r²SCAN", "starting_structure": "a calculated one from the Alexandria database"}, "values": {"sites": {"Hf": {"Vzz_1e21_V_per_m2": -28.4, "asymmetry": 0.09, "isotope": "177Hf", "quadrupole_coupling_size_MHz": 2318, "highest_NQR_line_MHz": 496}, "Zr": {"Vzz_1e21_V_per_m2": 3.12, "asymmetry": 0.0, "isotope": "91Zr", "quadrupole_coupling_size_MHz": 13.3, "highest_NQR_line_MHz": 3.98}, "Ti": {"Vzz_1e21_V_per_m2": -7.39, "asymmetry": 0.0, "isotope": "49Ti", "quadrupole_coupling_size_MHz": 44.1, "highest_NQR_line_MHz": 9.45}, "N": {"Vzz_1e21_V_per_m2": -1.08, "asymmetry": 0.0, "Vzz_axis": "along c (towards a neighbouring Ti)", "isotope": "14N", "quadrupole_coupling_size_MHz": 0.534, "highest_NQR_line_MHz": 0.401}}}, "ground_state": {"method": "r²SCAN", "program": "dft", "energy_above_hull_meV_per_atom": 117, "magnetic_order": "none"}, "notes_on_the_results": {"notes": ["By Löwdin's projections, N's p orbital along the axis of Vzz holds 1.43 electrons, and the two across it 1.41 each on average. These counts move charge from anions to cations, so they compare only between sites with like neighbours, and to about 0.03 electron. In our tests an imbalance of under 0.2 electron followed the gradient poorly.", "At Hf, Zr and Ti, a coarser mesh of k-points may change the gradient by up to a quarter, or by 0.04 × 10²¹ V/m² where it is small."]}, "run_times": {"this_property": ["r²SCAN single point with electric field gradients, 2 runs (5 atoms): 29 s (2,178 k-points) and 49 s (4,394 k-points) on 4 vCPUs (Intel Xeon).", "r²SCAN single point (5 atoms, 1,008 k-points): 13 s on 4 vCPUs (Intel Xeon).", "Together these used 6.1 vCPU-minutes."]}}